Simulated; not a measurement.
{"formula": "BaAuSnTe3", "space_group": "P2_1/m", "property": "band gap", "method": {"name": "HSE06, without phonons or spin–orbit coupling, but for the values that name the coupling", "program": "dft", "known_error": "In our tests HSE06 closed several narrow gaps, of up to 0.3 eV, and an optical one of 0.75 eV. A zero can also be false where the real crystal has a lower symmetry."}, "notes": ["The calculation keeps the crystal's symmetry, so it could miss a gap that needs orbitals or charges to order, or atoms to pair."], "values": {"band_gap_eV": 0.0, "band_gap_with_spin_orbit_eV": 0.0}, "structure": {"cell": {"a": 9.411, "b": 4.441, "c": 9.918, "beta": 105.3}, "sites": [["Ba", "2e", 0.1807, 0.25, 0.234], ["Au", "2e", 0.0866, 0.25, 0.541], ["Sn", "2e", 0.6608, 0.25, 0.1309], ["Te", "2e", 0.1147, 0.25, 0.8699], ["Te", "2e", 0.5529, 0.25, 0.8175], ["Te", "2e", 0.7495, 0.25, 0.4591]], "relaxed_in": "r²SCAN+rVV10", "starting_structure": "a calculated one from the Alexandria database"}, "ground_state": {"method": "r²SCAN+rVV10", "program": "dft", "energy_above_hull_meV_per_atom": 78, "band_gap_eV": 0.0, "band_gap_with_spin_orbit_eV": 0.0, "magnetic_order": "none"}, "notes_on_the_results": {"notes": ["When HSE06 is made self-consistent with spin–orbit coupling, there is still no gap."]}, "run_times": {"this_property": ["HSE06 single point with band energies (12 atoms, 48 k-points, bands at 5 k-points): 37 s on 32 vCPUs (Intel Xeon).", "r²SCAN+SOC single point with band energies (12 atoms, 72 k-points, with a search for the band edges over many further k-points): 15 s on 16 vCPUs (AMD EPYC).", "HSE06+SOC single point with band energies (12 atoms, 48 k-points, bands at 1 k-point): 11 min on 16 vCPUs (Intel Xeon).", "r²SCAN single point (12 atoms, 30 k-points): 13 s on 4 vCPUs (Intel Xeon).", "r²SCAN single point (12 atoms, 240 k-points): 15 s on 16 vCPUs (Intel Xeon).", "r²SCAN single point with band energies (12 atoms, 120 k-points, bands at 184 k-points): 16 s on 16 vCPUs (AMD EPYC).", "Together these used 3.4 vCPU-hours."]}}